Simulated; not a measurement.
{"formula": "TlPuH2Cl8", "space_group": "P-1", "property": "magnetic ground state among collinear orders", "method": {"name": "r²SCAN+rVV10", "program": "dft", "known_error": "On compounds of Ce, Yb and the actinides in our tests, it told rightly whether a magnet has a net moment or is an antiferromagnet in 29 of 41, and gave moments to 30 of 43 that have no magnetic order."}, "notes": ["The moments are spins alone, and a site's is that within a sphere whose radius is about 0.4 of its atom's shortest bond.", "A label such as Cl1 counts that element's sites, in the structure's order.", "The values with spin–orbit coupling rest on a further run, with no atom moved and the spins started along c. All the others leave it out. A small change in an actinide's spin doesn't show that the coupling matters little.", "A partly filled 5f shell has several states in r²SCAN, and a calculation can end in one that is up to 0.1 eV per atom above the lowest, with another gap and another ranking of the magnetic orders.", "The moments on plutonium are the spins alone, without the orbital moment, which opposes the spin and is usually as large or larger. The real moments on plutonium, and their order, may be quite different, or they may vanish.", "r²SCAN puts the filled 5f levels of plutonium too high and the empty ones too low, so the real gap may be much wider than r²SCAN's, as it was by 1.5 to 2 eV in our tests of three dioxides."], "caution": "Some of these results are doubtful; see the notes after them.", "structure": {"cell": {"a": 6.281, "b": 7.704, "c": 7.112, "alpha": 73.98, "beta": 87.38, "gamma": 81.39}, "sites": [["Tl", "1a", 0, 0, 0], ["Pu", "1g", 0, 0.5, 0.5], ["H", "2i", 0.331, 0.3213, 0.114], ["Cl", "2i", 0.2138, 0.1866, 0.5873], ["Cl", "2i", 0.176, 0.5796, 0.1612], ["Cl", "2i", 0.2808, 0.6246, 0.6358], ["Cl", "2i", 0.4144, 0.1579, 0.1065]], "relaxed_in": "r²SCAN+rVV10", "starting_structure": "a calculated one from the Alexandria database"}, "values": {"magnetic_order": "ferromagnetic", "kind_of_order_is_decided_in_this_method": false, "net_moment_μB_per_formula_unit": 3.0, "magnetisation_T": 0.11, "site_moments_μB": {"Pu": 3.16, "Cl1": -0.06, "Cl2": -0.04, "Cl3": -0.08}, "with_spin_orbit": {"sizes_of_spin_moments_μB": {"Pu": 2.95}, "net_spin_moment_μB_per_formula_unit": 2.86}, "without_it_on_the_same_k_points": {"sizes_of_spin_moments_μB": {"Pu": 3.16}, "net_spin_moment_μB_per_formula_unit": 3.0}, "list_of_orders": [{"order": "spins opposed in all of the Pu–Pu pairs at 6.28 Å, none at 7.11 Å and all at 7.70 Å", "energy_meV_per_magnetic_atom": -0.3}, {"order": "spins opposed in all of the Pu–Pu pairs at 6.28 Å, none at 7.11 Å and none at 7.70 Å", "energy_meV_per_magnetic_atom": -0.2}, {"order": "parallel spins", "energy_meV_per_magnetic_atom": 0}, {"order": "spins opposed in all of the Pu–Pu pairs at 6.28 Å, all at 7.11 Å and none at 7.70 Å", "energy_meV_per_magnetic_atom": 0.0}]}, "ground_state": {"method": "r²SCAN+rVV10", "program": "dft", "energy_above_hull_meV_per_atom": 79}, "notes_on_the_results": {"notes": ["By their coarse meshes of k-points, the list's energies can be several meV off.", "The lowest orders that were compared lie within 1 meV per magnetic atom of each other, so in this method the crystal would order only below about 10 K, if at all, unless other pairs of spins couple more strongly.", "The magnetic order is undecided, since the lowest states are too close to rank with confidence. One of them has opposed spins and no net moment, and the values are for another.", "This is the lowest state found from 12 collinear starts. The list's distances and energies, per Pu, are from rougher runs with fewer k-points, on the structure relaxed from parallel spins. With the full k-points, and relaxed only where that promised a gain, the best other state lies 0.2 meV per Pu higher. The gap depends on the order: in r²SCAN+rVV10 and on the same k-points, another state, with opposed spins and no net moment, has a gap that is 0.13 eV wider. The list leaves out further states, from +0.1 up."]}}